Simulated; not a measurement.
{"formula": "Ti2CoNiPt2Al2", "space_group": "P-4m2", "property": "plasma frequency and Fermi velocity", "method": {"name": "r²SCAN", "program": "The DFT code and BoltzTraP2 26.3.1", "known_error": "In our tests on 28 metals, its plasma frequencies missed the measured ones by 13% in the median and were mostly too high, most of all in the magnets Fe and FeSn, at 1.7 and 2.6 times the measured."}, "notes": ["BoltzTraP2 interpolated the bands from 420 irreducible k-points. The sums over the Fermi surface are at 300 K, without spin–orbit coupling. The plasma frequency is Drude's, unscreened. All electrons are taken to have one mean free path λ, which isn't calculated. Correlations that make electrons heavier are left out.", "These are the figures of the magnetic order that is given, and can change much with that order.", "The remaining notes are on the crystal's structure and ground state.", "r²SCAN can give a metal moments that are too large, or that the real one lacks, and can choose the wrong order."], "caution": "The crystal's structure or ground state is in some doubt; see the notes after the results.", "structure": {"cell": {"a": 4.311, "c": 5.994}, "sites": [["Ti", "2g", 0, 0.5, 0.2524], ["Co", "1a", 0, 0, 0], ["Ni", "1c", 0.5, 0.5, 0.5], ["Pt", "1b", 0.5, 0.5, 0], ["Pt", "1d", 0, 0, 0.5], ["Al", "2g", 0, 0.5, 0.75]], "relaxed_in": "r²SCAN", "starting_structure": "a calculated one from the Open Quantum Materials Database"}, "values": {"plasma_frequency_eV": 2.77, "rms_fermi_velocity_1e5_m_per_s": 3.04, "resistivity_times_mean_free_path_1e-16_ohm_m2": 20.6, "lowest_plasma_frequency_eV": 2.75, "highest_plasma_frequency_eV": 2.81, "resistivity_times_mean_free_path_along_best_axis_1e-16_ohm_m2": 19.3, "resistivity_times_mean_free_path_along_worst_axis_1e-16_ohm_m2": 21.3}, "ground_state": {"method": "r²SCAN", "program": "dft", "energy_above_hull_meV_per_atom": 0, "magnetic_order": "antiferromagnetic", "kind_of_order_is_decided_in_this_method": false}, "notes_on_the_results": {"notes": ["The plasma frequency is 2.75 eV in the ab plane and 2.81 along c, with a root mean square of 2.77. On their own k-mesh, these sums have 0.44 states per eV and atom at the Fermi level.", "The resistivity times λ is 21.3 × 10⁻¹⁶ Ω m² in the ab plane and 19.3 along c, with a harmonic mean of 20.6.", "The remaining notes are on the crystal's structure and ground state.", "The magnetic order is undecided, since the lowest states are too close to rank with confidence."]}, "run_times": {"this_property": ["r²SCAN single point with band energies, 5 runs (16 atoms, 384 k-points, spin-polarised): from 49 s (bands at 69 k-points) to 2.2 min (bands at 320 k-points) on 16 vCPUs (AMD EPYC), summing to 7.5 min.", "BoltzTraP2, band interpolation and Boltzmann transport, 3 runs (16 atoms, 18 bands): from 4 s (69 irreducible k-points) to 5 s (420 irreducible k-points) on 4 vCPUs (AMD EPYC), summing to 13 s.", "Together these used 2.0 vCPU-hours."]}}